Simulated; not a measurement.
{"formula": "NaUO(PO4)", "space_group": "C2/c", "property": "relaxed structure and formation energy", "method": {"name": "r²SCAN+U (U = 1 eV on uranium)", "program": "dft", "known_error": "On oxides and halides of Ce and uranium in our tests, it missed measured formation enthalpies by 0.04 eV per atom on average."}, "notes": ["A learned potential took the relaxation's first steps, and DFT finished it. No distortion of lower symmetry was looked for, except any that an order of spins or orbitals brings, so the crystal may be unstable against one.", "The values with spin–orbit coupling rest on a further run, with no atom moved and the spins started along c. All the others leave it out.", "The hull is built from a list of measured and predicted phases of these elements, in the same method. Most of those were relaxed by a learned potential and then loosely by DFT, which in a few left the potential's cell as it was.", "The energies of the metals with a U, and of O₂, F₂ and Cl₂, each have a shift that is fitted to measured formation enthalpies.", "A label such as O1 counts that element's sites, in the structure's order.", "Our list of phases has no other structure of this formula, so none was compared.", "The moments on uranium are the spins alone, without the orbital moment, which opposes the spin and is usually as large or larger. The real moments on uranium, and their order, may be quite different, or they may vanish.", "Uranium has no stable isotope, so this crystal is radioactive.", "The formation energy isn't corrected for spin–orbit coupling.", "In our tests on UO₂, CeO₂ and CeF₃, the gap in r²SCAN+U was about 1 to 3 eV too narrow (against the measured gaps in Chen and Kaltsoyannis, J. Phys. Chem. C 126, 11426, 2022; Lukens et al., Chemical Science, 2023; and Itoh et al., Journal of Luminescence, 2009).", "With spin–orbit coupling a gap in r²SCAN+U is usually too narrow, so it needn't be nearer the real one than the gap without.", "r²SCAN+U can choose the wrong magnetic order, or give one to a crystal that really has none."], "caution": "Some of these results are doubtful; see the notes after them.", "values": {"formation_energy_eV_per_atom": -2.945, "energy_above_hull_meV_per_atom": 31, "band_gap_eV": 2.16, "gap_is_direct": true, "least_direct_gap_eV": 2.16, "density_g_per_cm3": 5.24, "volume_Å3_per_atom": 14.73, "magnetic_order": "antiferromagnetic", "kind_of_order_is_decided_in_this_method": true, "net_moment_μB_per_formula_unit": 0.0, "band_gap_with_spin_orbit_eV": 1.83, "dimensions_of_bonding": 3, "is_polar": false, "nearest_neighbours_Å": {"P–O": 1.54, "U–O": 2.12, "Na–O": 2.26}, "neighbours": {"Na": "7 O (3 at 2.26 to 2.42 and 4 at 2.78 to 3.05 Å) [2 more O at 3.56 Å]", "U": "6 O (2 at 2.12, 2 at 2.33 and 2 at 2.35 Å) [UO₆ octahedron, uneven bonds, angles 86 to 94°]", "P": "4 O (2 at 1.54 and 2 at 1.55 Å)", "O1": "2 U at 2.12 Å and 1 Na at 2.26 Å", "O2": "1 P at 1.55 Å, 1 U at 2.35 Å and 2 Na at 2.78 and 3.05 Å", "O3": "1 P at 1.54 Å, 1 U at 2.33 Å and 1 Na at 2.42 Å"}, "shortest_distances_of_other_pairs_Å": {"Na–P": 3.01, "Na–U": 3.64, "U–U": 3.92}, "lowest_mixture_of_other_formulas": [{"formula": "Na4P2O7", "space_group": "P2_12_12_1", "share_of_atoms": 0.406, "formation_energy_eV_per_atom": -2.502, "structure_is_from": "the Materials Project"}, {"formula": "U2O(PO4)2", "space_group": "Cmce", "share_of_atoms": 0.406, "formation_energy_eV_per_atom": -3.119, "structure_is_from": "the Materials Project"}, {"formula": "UO2", "space_group": "Cmce", "share_of_atoms": 0.188, "formation_energy_eV_per_atom": -3.696, "structure_is_from": "our own calculations"}], "energy_above_that_mixture_meV_per_atom": 31}, "structure": {"cell": {"a": 7.195, "b": 9.074, "c": 7.839, "beta": 112.95}, "sites": [["Na", "4e", 0, 0.3384, 0.25], ["U", "4a", 0, 0, 0], ["P", "4e", 0, 0.6703, 0.25], ["O", "4e", 0, 0.0889, 0.25], ["O", "8f", 0.0939, 0.2312, 0.6435], ["O", "8f", 0.1608, 0.4317, 0.8876]], "relaxed_in": "r²SCAN+U (U = 1 eV on uranium)", "before_relaxation": {"source": "a calculated one from the Alexandria database", "space_group": "C2/c", "cell": {"a": 7.467, "b": 9.105, "c": 7.89, "beta": 114.58}, "sites": [["Na", "4e", 0, 0.3352, 0.25], ["U", "4a", 0, 0, 0], ["P", "4e", 0, 0.6657, 0.25], ["O", "4e", 0, 0.0858, 0.25], ["O", "8f", 0.0739, 0.2361, 0.6301], ["O", "8f", 0.1676, 0.4376, 0.8796]]}}, "notes_on_the_results": {"notes": ["Through its 7 O, Na shares edges with 2 Na, 4 U and 1 P, and corners with 4 P. Through its 6 O, U shares edges with 4 Na, and corners with 2 U (U–O–U 135°) and 4 P. Through its 4 O, P shares an edge with 1 Na, and corners with 4 Na and 4 U.", "The formation energy is relative to bcc Na, uranium's fitted energy, black P (measured enthalpies usually start from red P or else from white P, which lies higher) and O₂'s fitted energy.", "Occupations of the f shells' natural orbitals, out of 1 for each spin, with U = 1 eV on uranium: U, majority 1.00, 0.99, 0.21, 0.09 × 2, 0.04, 0.03 and minority 0.13, 0.08 × 2, 0.04 × 2, 0.02, 0.00. These 5f orbitals are found without spin–orbit coupling, which would mix them, so the real states are combinations of them.", "The electrons with a U may settle in several states, and this is the lowest that a search found in this cell.", "The band gap is direct, at Γ. The valence bands are as high at the zone-boundary point k = (0.5, 0.5, 0), to within 0.01 eV. Here k is in the reciprocal axes of the conventional cell."]}, "run_times": {"relaxation_and_ground_state": ["The learned potential PET-OMat, first guess at the structure, which DFT may not use (16 atoms): 14 s on 4 vCPUs (AMD EPYC).", "r²SCAN+U single point, 11 runs: from 17 s (16 atoms, 30 k-points, light settings) to 3.4 min (16 atoms, 36 k-points, spin-polarised) on 4 vCPUs (Intel Xeon), summing to 12 min.", "r²SCAN+U single point, 7 runs (spin-polarised): from 16 s (32 atoms, 16 k-points, light settings) to 1.7 min (16 atoms, 160 k-points) on 16 vCPUs (Intel Xeon), summing to 5.3 min.", "r²SCAN+U search for the lowest filling of the orbitals, 2 runs (16 atoms, 12 k-points, spin-polarised, light settings): 99 s to 2.4 min each on 4 vCPUs (Intel Xeon).", "r²SCAN+U relaxation (16 atoms, 36 k-points, spin-polarised, 11 steps): 3.0 min on 16 vCPUs (Intel Xeon).", "r²SCAN+U single point with band energies, 3 runs (16 atoms, spin-polarised): from 20 s (30 k-points, bands at 16 k-points) to 99 s (160 k-points, bands at 181 k-points) on 16 vCPUs, summing to 2.9 min.", "r²SCAN+U+SOC single point with band energies, 2 runs (16 atoms, 30 k-points): 2.0 min (bands at 16 k-points) and 11 min (with a search for the band edges over many further k-points) on 16 vCPUs (Intel Xeon).", "Together these used 7.5 vCPU-hours."]}}